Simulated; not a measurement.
{"formula": "LuTaO4", "space_group": "C2/c", "property": "point defect", "of": {"defect": "Lu on Ta's site"}, "method": {"name": "HSE06 supercell at one k-point, with the atoms held where r²SCAN left them after a search in PBEsol, and corrected for its size", "program": "VASP 6.6.1, with our DFT code for the band gap and the permittivities, and pydefect 0.10.1 for the correction", "known_error": "This sort of defect wasn't checked systematically, but donors' levels deeper than 0.1 eV were 0.3 eV from measured ones on average, and anion vacancies' 0.5 eV; it binds localised holes less deeply than our study in r²SCAN, by up to 2 eV in the widest gaps."}, "notes": ["Charges from 0 to −2 were calculated, in a supercell of 60 atoms whose images lie 9.7 Å apart. There, at one mean-value k-point, away from Γ, VASP relaxed nine defect structures with PBEsol, and then, with r²SCAN, the best at each charge that the defect held. A relaxation stops, often at its first step in the second functional, once it is predicted to gain under 4 meV more in the first or 8 meV in the second, and that gain is counted. One that runs out of steps may have up to 50 meV left. The size correction (after Kumagai and Oba) uses a static permittivity of 14 to 29 by axis.", "This Lu has no valence electron left to give once the defect's charge is −2, so at 0 the further holes are on the host's atoms, some of which may have formed a new bond. Only the nearest neighbours are listed, so longer bonds may be left out.", "In such a compound of Ta, HSE06's gap may be too wide as well as too narrow, and the levels' depths err with it.", "The remaining notes are on the crystal's structure and ground state.", "In a wide-gap oxide of Ti, V, Nb, Ta, Mo or W, the gap in r²SCAN is typically 0 to 15% below the measured edge of absorption, by our tests."], "caution": "Some of these results are doubtful; see the notes after them.", "structure": {"cell": {"a": 6.918, "b": 10.831, "c": 5.025, "beta": 131.04}, "sites": [["Lu", "4e", 0, 0.1314, 0.25], ["Ta", "4e", 0, 0.6033, 0.25], ["O", "8f", 0.1612, 0.2887, 0.6608], ["O", "8f", 0.246, 0.4684, 0.2173]], "relaxed_in": "r²SCAN", "starting_structure": "a calculated one from the Materials Project"}, "values": {"host_band_gap_eV": 5.72, "stable_charges": [0, -1, -2], "further_charges_may_be_stable": true, "transition_levels": [{"charges": "0/-1", "above_valence_band_eV": 0.79, "below_conduction_band_eV": 4.93}, {"charges": "-1/-2", "above_valence_band_eV": 1.33, "below_conduction_band_eV": 4.39}]}, "ground_state": {"method": "r²SCAN", "program": "our DFT code", "energy_above_hull_meV_per_atom": 0, "magnetic_order": "none"}, "notes_on_the_results": {"notes": ["VASP then ran HSE06 on four of the defect's structures and on the perfect cell, with the atoms held. Those are the states that were stable in r²SCAN or might become so, and the hybrid hasn't tested any other charge. The valence-band top is the perfect cell's highest level, moved by r²SCAN's step from its k-point to the true top, and the gap of 5.7 eV is HSE06's by our DFT code. These values leave out spin–orbit coupling, which narrows the ground state's gap by 0.05 eV.", "As the Fermi level rises through the gap, the defect's charge goes from 0 to −1, then −2. (0/−1) lies 0.79 eV above the valence-band top and 4.93 eV below the conduction-band bottom. (−1/−2) lies 1.33 eV above the valence-band top and 4.39 eV below the conduction-band bottom. No positive state was found to be stable in the gap.", "Counting from the valence-band top, the study from r²SCAN's energies, in the same gap, has (0/−1) unsettled at 0.27 eV; (−1/−2) at 1.58 eV. That study's energy at a charge of −1 isn't plain r²SCAN's, whose self-interaction tends to spread a carrier. The trapped hole's energy is taken from its orbital, as calculated in the same structure without that carrier.", "At a charge of −2, it has 6 O at 2.06 to 2.48 Å, where Ta had 6 O at 1.86 to 2.33 Å. At a charge of −1, with one unpaired electron and 75% of the atoms' spin on one O, it has 6 O at 2.06 to 2.47 Å, where Ta had 6 O at 1.86 to 2.33 Å. At a charge of 0, it has 6 O at 2.10 to 2.20 Å, where Ta had 6 O at 1.86 to 2.33 Å, and 2 O atoms have moved 1.0 Å off their sites.", "At a charge of 0, HSE06 leaves a force of 0.8 eV/Å, net of any in the perfect cell, on an atom, so that state might gain up to some tenths of an eV by relaxing. With self-interaction taken out, the study in r²SCAN traps a hole 1.58 eV from the valence-band top, at a charge of −1. Methods can differ by half an eV or more on such a carrier, even on one structure.", "No run was made at a positive charge, since the search stops where PBEsol shows no level of the defect's own for more holes, so such a state isn't ruled out.", "Another form of this crystal is 3 meV per atom lower, so this one may be unstable to a distortion that this supercell can't hold."]}, "run_times": {"this_property": ["Our DFT code, r²SCAN single point (12 atoms, 75 k-points): 8 s on 4 vCPUs (AMD EPYC).", "Our DFT code, HSE06 single point with band energies (12 atoms, 45 k-points, bands at 4 k-points): 45 s on 16 vCPUs (AMD EPYC).", "Our DFT code, r²SCAN single point with band energies (12 atoms, 147 k-points, bands at 4 k-points): 12 s on 4 vCPUs (AMD EPYC).", "Our DFT code, r²SCAN DFPT Γ-point phonons, permittivity and Born charges with their ground state (12 atoms, 75 k-points, further k-points of its own for the field's response): 20 s on 16 vCPUs (AMD EPYC).", "pydefect, finite-size charge corrections, 16 runs: 2 to 4 s each on 4 vCPUs (AMD EPYC), summing to 46 s.", "Its runs, timed or not, include those on the perfect crystal, and the semilocal search for the defect's structures."]}}